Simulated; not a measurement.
{"formula": "La2Cu3AgAs4", "space_group": "P-4m2", "property": "Bader charges", "method": {"name": "r²SCAN, with Bader's analysis of the density", "program": "our DFT code", "known_error": "In our tests on over 100 crystals, our DFT code's and VASP's mean charges of an element differed by 0.01 e in the median, and by about 0.3 e at most, in perchlorates, where our DFT code's match a calculation with all the electrons."}, "notes": ["Sites are numbered by element in the order of the structure's list, and are given only where an element's atoms differ by 0.05 e or more.", "A Bader charge is not an oxidation state: in a salt it's usually smaller, and in an alloy it also counts how the atoms share the space.", "Our own script averages the atoms' charges, and gives any maximum of the density on a bond between two like atoms of a non-metal or metalloid to those atoms.", "Electrons between the atoms, as in an electride, count as an atom's unless the density has a maximum there."], "structure": {"cell": {"a": 4.419, "c": 9.885}, "sites": [["La", "2g", 0, 0.5, 0.2617], ["Cu", "1a", 0, 0, 0], ["Cu", "2g", 0, 0.5, 0.6131], ["Ag", "1b", 0.5, 0.5, 0], ["As", "1c", 0.5, 0.5, 0.5], ["As", "1d", 0, 0, 0.5], ["As", "2g", 0, 0.5, 0.8541]], "relaxed_in": "r²SCAN", "starting_structure": "a calculated one from the Alexandria database"}, "values": {"mean_charges_e": {"La": 1.65, "Cu": 0.06, "Ag": -0.08, "As": -0.85}, "charges_of_unlike_sites_e": {"Cu1": 0.11, "Cu2": 0.04, "As1": -0.73, "As2": -0.73, "As3": -0.97}, "mean_basin_volumes_Å3": {"La": 21.9, "Cu": 13.8, "Ag": 18.9, "As": 22.3}}, "ground_state": {"method": "r²SCAN", "program": "our DFT code", "energy_above_hull_meV_per_atom": 78, "magnetic_order": "none"}, "run_times": {"this_property": ["Our DFT code, r²SCAN single point with Bader charges (10 atoms, 486 k-points): 82 s on 4 vCPUs (Intel Xeon)."]}}